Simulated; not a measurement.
{"material": "amorphous Sc₀.₅Si₀.₅O₁.₀₇N₀.₄₆ on 4H-SiC", "family": "amorphous insulators on GaN and silicon carbide", "design": {"channel": "4H-SiC", "host": "Sc", "guest": "Si", "share": 0.5, "nitrogen": 0.3}, "what": "one periodic stack of amorphous Sc₀.₅Si₀.₅O₁.₀₇N₀.₄₆ and 4H-SiC(0001), with two interfaces", "formula": "Sc22C120H24N24O53Si142", "method": "Quenched from the melt with the learned potential PET-MAD, and partly relaxed in r²SCAN with the channel's inner planes held. The barriers use this stack's line-up, HSE06 edges for the channel, and dielectric-dependent PBE0 edges for the vibrating glass. The channel is two mirrored halves, whose backs are capped with hydrogen and face each other across a gap.", "check_against_measurements": {"summary": "Barriers for holes were compared with 18 photoemission values from three groups, mostly of simple oxides on GaN. A change of insulator within one group's values was 0.63 eV off, against 1.03 eV for predicting no change, but among the metal oxides alone it was hardly better than predicting no change. Barriers for electrons failed the same check (1.6 eV off, no better than no change), and oxynitrides, the interface's own dipole and the other properties are unchecked.", "properties": {"barrier for holes": {"bar": "missed, with an error in a change of 0.63 eV, where 0.5 was allowed and predicting no change gives 1.03", "least_change_taken_as_resolved": "0.65 eV"}}, "failed": {"barrier for electrons": "an error in a change of 1.63 eV, against a bar of 0.50 and 1.60 for predicting no change"}}, "known_limit": "Against 12 measured cases on GaN and SiC, ten of this method's conduction edges were within about 0.8 eV, as often high as low. MgO's was about 3 eV too low, and that of an oxide of Al and Ti 1.5 eV too high. So a change in the barrier for electrons between insulators was no better than predicting none.", "caveats": ["By our own rule, a cell is partly crystallised if its cations' strongest Bragg peak is over half a perfect crystal's. Glassy ones have 0.15 to 0.4 of it, and some lie between.", "The hybrid's gaps of these glasses can miss those of real films by about 2 eV either way. Silica's is 9.9 eV against a measured 8.9 (Afanas'ev and Stesmans, 2000), and MgO's barriers on GaN are 2.3 eV for holes and 0.1 for electrons, against a measured 1.2 and 2.8 (Supardan and colleagues, 2019)."], "against_photoemission": "This very pair wasn't compared. In the check's SiO₂ on 4H-SiC, the insulator's conduction edge over the channel's valence edge is 0.13 eV above one group's measured value, and the barrier for holes is 0.88 eV above one group's measured value. Nitrogen moves the valence edge, and this design may miss by another amount.", "quench_ps": 13.8, "partly_crystallised": false, "strongest_bragg_peak_of_the_cations": 0.219, "barriers_ev": {"electrons": 1.612, "holes": 0.876}, "r2scan_gap_at_one_k_point_ev": 2.333, "largest_force_left_ev_angstrom": 0.099, "structure_from_learned_potential": {"lattice_angstrom": [[9.228, 5.328, 0.0], [-9.228, 5.328, 0.0], [0.0, 0.0, 45.958]], "sites_fractional": [["Si", 0.002, 0.5033, 0.5988], ["Si", 0.1738, 0.8352, 0.5965], ["Si", 0.0067, 0.0113, 0.5971], ["Si", 0.1722, 0.3395, 0.5955], ["Si", 0.337, 0.6679, 0.595], ["Si", 0.3353, 0.1685, 0.5947], ["Si", 0.5009, 0.5046, 0.5946], ["Si", 0.6743, 0.837, 0.5962], ["Si", 0.5083, 0.0015, 0.5971], ["Si", 0.6702, 0.3392, 0.597], ["Si", 0.8404, 0.6723, 0.5976], ["Si", 0.8359, 0.1718, 0.598], ["C", 0.1682, 0.6678, 0.5829], ["C", 0.3388, 0.0012, 0.5832], ["C", 0.1695, 0.1713, 0.5815], ["C", 0.3362, 0.5039, 0.5811], ["C", 0.505, 0.8346, 0.5823], ["C", 0.5026, 0.337, 0.5828], ["C", 0.6724, 0.6682, 0.5827], ["C", 0.8391, 0.0066, 0.583], ["C", 0.6693, 0.171, 0.5834], ["C", 0.8382, 0.5051, 0.5833], ["C", 0.0067, 0.8405, 0.5848], ["C", 0.0032, 0.3385, 0.5838], ["Si", 0.1663, 0.6664, 0.5416], ["Si", 0.3342, 0.9997, 0.5417], ["Si", 0.1663, 0.1672, 0.541], ["Si", 0.3336, 0.5006, 0.5407], ["Si", 0.5009, 0.8336, 0.5415], ["Si", 0.5006, 0.334, 0.5414], ["Si", 0.6678, 0.6667, 0.5415], ["Si", 0.8346, 0.0018, 0.5419], ["Si", 0.667, 0.1672, 0.542], ["Si", 0.8343, 0.5008, 0.542], ["Si", 0.0011, 0.8346, 0.5421], ["Si", 0.0001, 0.3343, 0.5422], ["C", 0.1667, 0.5, 0.5279], ["C", 0.3333, 0.8333, 0.5279], ["C", 0.1667, 1.0, 0.5279], ["C", 0.3333, 0.3333, 0.5279], ["C", 0.5, 0.6667, 0.5279], ["C", 0.5, 0.1667, 0.5279], ["C", 0.6667, 0.5, 0.5279], ["C", 0.8333, 0.8333, 0.5279], ["C", 0.6667, 1.0, 0.5279], ["C", 0.8333, 0.3333, 0.5279], ["C", 0.0, 0.6667, 0.5279], ["C", 0.0, 0.1667, 0.5279], ["Si", 0.1667, 0.5, 0.4867], ["Si", 0.3333, 0.8333, 0.4867], ["Si", 0.1667, 1.0, 0.4867], ["Si", 0.3333, 0.3333, 0.4867], ["Si", 0.5, 0.6667, 0.4867], ["Si", 0.5, 0.1667, 0.4867], ["Si", 0.6667, 0.5, 0.4867], ["Si", 0.8333, 0.8333, 0.4867], ["Si", 0.6667, 1.0, 0.4867], ["Si", 0.8333, 0.3333, 0.4867], ["Si", 0.0, 0.6667, 0.4867], ["Si", 0.0, 0.1667, 0.4867], ["C", 0.1667, 0.6667, 0.473], ["C", 0.3333, 0.0, 0.473], ["C", 0.1667, 0.1667, 0.473], ["C", 0.3333, 0.5, 0.473], ["C", 0.5, 0.8333, 0.473], ["C", 0.5, 0.3333, 0.473], ["C", 0.6667, 0.6667, 0.473], ["C", 0.8333, 0.0, 0.473], ["C", 0.6667, 0.1667, 0.473], ["C", 0.8333, 0.5, 0.473], ["C", 0.0, 0.8333, 0.473], ["C", 0.0, 0.3333, 0.473], ["Si", 0.1667, 0.6667, 0.4319], ["Si", 0.3333, 0.0, 0.4319], ["Si", 0.1667, 0.1667, 0.4319], ["Si", 0.3333, 0.5, 0.4319], ["Si", 0.5, 0.8333, 0.4319], ["Si", 0.5, 0.3333, 0.4319], ["Si", 0.6667, 0.6667, 0.4319], ["Si", 0.8333, 0.0, 0.4319], ["Si", 0.6667, 0.1667, 0.4319], ["Si", 0.8333, 0.5, 0.4319], ["Si", 0.0, 0.8333, 0.4319], ["Si", 0.0, 0.3333, 0.4319], ["C", 1.0, 0.5, 0.4184], ["C", 0.1667, 0.8333, 0.4184], ["C", 0.0, 0.0, 0.4184], ["C", 0.1667, 0.3333, 0.4184], ["C", 0.3333, 0.6667, 0.4184], ["C", 0.3333, 0.1667, 0.4184], ["C", 0.5, 0.5, 0.4184], ["C", 0.6667, 0.8333, 0.4184], ["C", 0.5, 1.0, 0.4184], ["C", 0.6667, 0.3333, 0.4184], ["C", 0.8333, 0.6667, 0.4184], ["C", 0.8333, 0.1667, 0.4184], ["Si", 1.0, 0.5, 0.3771], ["Si", 0.1667, 0.8333, 0.3771], ["Si", 0.0, 0.0, 0.3771], ["Si", 0.1667, 0.3333, 0.3771], ["Si", 0.3333, 0.6667, 0.3771], ["Si", 0.3333, 0.1667, 0.3771], ["Si", 0.5, 0.5, 0.3771], ["Si", 0.6667, 0.8333, 0.3771], ["Si", 0.5, 1.0, 0.3771], ["Si", 0.6667, 0.3333, 0.3771], ["Si", 0.8333, 0.6667, 0.3771], ["Si", 0.8333, 0.1667, 0.3771], ["C", 0.1667, 0.6667, 0.3634], ["C", 0.3333, 0.0, 0.3634], ["C", 0.1667, 0.1667, 0.3634], ["C", 0.3333, 0.5, 0.3634], ["C", 0.5, 0.8333, 0.3634], ["C", 0.5, 0.3333, 0.3634], ["C", 0.6667, 0.6667, 0.3634], ["C", 0.8333, 0.0, 0.3634], ["C", 0.6667, 0.1667, 0.3634], ["C", 0.8333, 0.5, 0.3634], ["C", 0.0, 0.8333, 0.3634], ["C", 0.0, 0.3333, 0.3634], ["H", 0.1667, 0.6667, 0.3401], ["H", 0.3333, 0.0, 0.3401], ["H", 0.1667, 0.1667, 0.3401], ["H", 0.3333, 0.5, 0.3401], ["H", 0.5, 0.8333, 0.3401], ["H", 0.5, 0.3333, 0.3401], ["H", 0.6667, 0.6667, 0.3401], ["H", 0.8333, 0.0, 0.3401], ["H", 0.6667, 0.1667, 0.3401], ["H", 0.8333, 0.5, 0.3401], ["H", 0.0, 0.8333, 0.3401], ["H", 0.0, 0.3333, 0.3401], ["Si", 0.998, 0.5034, 0.9984], ["Si", 0.1698, 0.8387, 0.0015], ["Si", 0.9961, 0.0026, 0.9973], ["Si", 0.1638, 0.3356, 0.0004], ["Si", 0.33, 0.6668, 0.0014], ["Si", 0.3302, 0.1699, 0.0006], ["Si", 0.4958, 0.501, 0.0006], ["Si", 0.6588, 0.8301, 0.9974], ["Si", 0.4991, 0.0062, 0.001], ["Si", 0.6641, 0.3366, 0.0022], ["Si", 0.8268, 0.6664, 0.9995], ["Si", 0.8258, 0.1689, 0.9995], ["C", 0.1639, 0.6688, 0.0136], ["C", 0.3331, 0.0038, 0.0147], ["C", 0.1618, 0.1673, 0.0133], ["C", 0.3306, 0.5012, 0.0145], ["C", 0.4975, 0.8363, 0.013], ["C", 0.4971, 0.3358, 0.0143], ["C", 0.6633, 0.6683, 0.0133], ["C", 0.8277, 0.0007, 0.0114], ["C", 0.6643, 0.1691, 0.0147], ["C", 0.8326, 0.5039, 0.0133], ["C", 0.9979, 0.8345, 0.012], ["C", 0.9948, 0.3343, 0.0125], ["Si", 0.1659, 0.6668, 0.0549], ["Si", 0.3334, 0.0006, 0.0554], ["Si", 0.1654, 0.1664, 0.0545], ["Si", 0.333, 0.5, 0.0552], ["Si", 0.5001, 0.834, 0.0546], ["Si", 0.4993, 0.3338, 0.0552], ["Si", 0.6663, 0.6673, 0.0546], ["Si", 0.8324, 0.0002, 0.0538], ["Si", 0.6665, 0.1666, 0.0555], ["Si", 0.8337, 0.5012, 0.0547], ["Si", 0.9995, 0.8336, 0.0543], ["Si", 0.9987, 0.3331, 0.0544], ["C", 0.1667, 0.5, 0.0684], ["C", 0.3333, 0.8333, 0.0684], ["C", 0.1667, 1.0, 0.0684], ["C", 0.3333, 0.3333, 0.0684], ["C", 0.5, 0.6667, 0.0684], ["C", 0.5, 0.1667, 0.0684], ["C", 0.6667, 0.5, 0.0684], ["C", 0.8333, 0.8333, 0.0684], ["C", 0.6667, 1.0, 0.0684], ["C", 0.8333, 0.3333, 0.0684], ["C", 0.0, 0.6667, 0.0684], ["C", 0.0, 0.1667, 0.0684], ["Si", 0.1667, 0.5, 0.1096], ["Si", 0.3333, 0.8333, 0.1096], ["Si", 0.1667, 1.0, 0.1096], ["Si", 0.3333, 0.3333, 0.1096], ["Si", 0.5, 0.6667, 0.1096], ["Si", 0.5, 0.1667, 0.1096], ["Si", 0.6667, 0.5, 0.1096], ["Si", 0.8333, 0.8333, 0.1096], ["Si", 0.6667, 1.0, 0.1096], ["Si", 0.8333, 0.3333, 0.1096], ["Si", 0.0, 0.6667, 0.1096], ["Si", 0.0, 0.1667, 0.1096], ["C", 0.1667, 0.6667, 0.1233], ["C", 0.3333, 0.0, 0.1233], ["C", 0.1667, 0.1667, 0.1233], ["C", 0.3333, 0.5, 0.1233], ["C", 0.5, 0.8333, 0.1233], ["C", 0.5, 0.3333, 0.1233], ["C", 0.6667, 0.6667, 0.1233], ["C", 0.8333, 0.0, 0.1233], ["C", 0.6667, 0.1667, 0.1233], ["C", 0.8333, 0.5, 0.1233], ["C", 0.0, 0.8333, 0.1233], ["C", 0.0, 0.3333, 0.1233], ["Si", 0.1667, 0.6667, 0.1644], ["Si", 0.3333, 0.0, 0.1644], ["Si", 0.1667, 0.1667, 0.1644], ["Si", 0.3333, 0.5, 0.1644], ["Si", 0.5, 0.8333, 0.1644], ["Si", 0.5, 0.3333, 0.1644], ["Si", 0.6667, 0.6667, 0.1644], ["Si", 0.8333, 0.0, 0.1644], ["Si", 0.6667, 0.1667, 0.1644], ["Si", 0.8333, 0.5, 0.1644], ["Si", 0.0, 0.8333, 0.1644], ["Si", 0.0, 0.3333, 0.1644], ["C", 1.0, 0.5, 0.1779], ["C", 0.1667, 0.8333, 0.1779], ["C", 0.0, 0.0, 0.1779], ["C", 0.1667, 0.3333, 0.1779], ["C", 0.3333, 0.6667, 0.1779], ["C", 0.3333, 0.1667, 0.1779], ["C", 0.5, 0.5, 0.1779], ["C", 0.6667, 0.8333, 0.1779], ["C", 0.5, 1.0, 0.1779], ["C", 0.6667, 0.3333, 0.1779], ["C", 0.8333, 0.6667, 0.1779], ["C", 0.8333, 0.1667, 0.1779], ["Si", 1.0, 0.5, 0.2191], ["Si", 0.1667, 0.8333, 0.2191], ["Si", 0.0, 0.0, 0.2191], ["Si", 0.1667, 0.3333, 0.2191], ["Si", 0.3333, 0.6667, 0.2191], ["Si", 0.3333, 0.1667, 0.2191], ["Si", 0.5, 0.5, 0.2191], ["Si", 0.6667, 0.8333, 0.2191], ["Si", 0.5, 1.0, 0.2191], ["Si", 0.6667, 0.3333, 0.2191], ["Si", 0.8333, 0.6667, 0.2191], ["Si", 0.8333, 0.1667, 0.2191], ["C", 0.1667, 0.6667, 0.2329], ["C", 0.3333, 0.0, 0.2329], ["C", 0.1667, 0.1667, 0.2329], ["C", 0.3333, 0.5, 0.2329], ["C", 0.5, 0.8333, 0.2329], ["C", 0.5, 0.3333, 0.2329], ["C", 0.6667, 0.6667, 0.2329], ["C", 0.8333, 0.0, 0.2329], ["C", 0.6667, 0.1667, 0.2329], ["C", 0.8333, 0.5, 0.2329], ["C", 0.0, 0.8333, 0.2329], ["C", 0.0, 0.3333, 0.2329], ["H", 0.1667, 0.6667, 0.2561], ["H", 0.3333, 0.0, 0.2561], ["H", 0.1667, 0.1667, 0.2561], ["H", 0.3333, 0.5, 0.2561], ["H", 0.5, 0.8333, 0.2561], ["H", 0.5, 0.3333, 0.2561], ["H", 0.6667, 0.6667, 0.2561], ["H", 0.8333, 0.0, 0.2561], ["H", 0.6667, 0.1667, 0.2561], ["H", 0.8333, 0.5, 0.2561], ["H", 0.0, 0.8333, 0.2561], ["H", 0.0, 0.3333, 0.2561], ["Sc", 0.3213, 0.375, 0.8768], ["Si", 0.9387, 0.155, 0.7118], ["O", 0.6408, 0.6567, 0.8112], ["N", 0.6095, 0.397, 0.7584], ["O", 0.4871, 0.5138, 0.631], ["N", 0.9816, 0.9901, 0.96], ["O", 0.4918, 0.4965, 0.9648], ["N", 0.4942, 0.9698, 0.6339], ["O", 0.1743, 0.3501, 0.965], ["O", 0.0897, 0.7078, 0.7615], ["N", 0.3293, 0.1633, 0.9636], ["Sc", 0.9983, 0.8294, 0.9439], ["O", 0.1286, 0.611, 0.8106], ["Si", 0.4635, 0.4295, 0.7535], ["N", 0.2347, 0.2083, 0.6804], ["N", 0.7886, 0.8449, 0.9047], ["Si", 0.8754, 0.7768, 0.8834], ["O", 0.83, 0.1799, 0.6329], ["O", 0.6488, 0.9191, 0.6817], ["O", 0.2416, 0.5321, 0.8636], ["O", 0.4698, 0.2726, 0.865], ["N", 0.6406, 0.8159, 0.9596], ["Sc", 0.5286, 0.7165, 0.7051], ["O", 0.8236, 0.5098, 0.6825], ["O", 0.0108, 0.5095, 0.9631], ["Si", 0.0543, 0.6953, 0.7963], ["O", 0.1116, 0.0973, 0.8305], ["Sc", 0.6443, 0.6348, 0.9345], ["Si", 0.508, 0.87, 0.7614], ["N", 0.6208, 0.9689, 0.909], ["Si", 0.734, 0.4492, 0.7882], ["Si", 0.3398, 0.8171, 0.6457], ["Si", 0.2121, 0.0174, 0.8915], ["O", 0.8529, 0.6805, 0.6341], ["O", 0.5328, 0.3952, 0.6892], ["Si", 0.2062, 0.0181, 0.825], ["O", 0.6356, 0.8522, 0.7452], ["O", 0.695, 0.9239, 0.8541], ["Sc", 0.7023, 0.534, 0.7177], ["Si", 0.6557, 0.8628, 0.8869], ["N", 0.9479, 0.0086, 0.7015], ["N", 0.4991, 0.0284, 0.9619], ["O", 0.5032, 0.4442, 0.9103], ["O", 0.8039, 0.615, 0.8989], ["O", 0.3455, 0.025, 0.7269], ["O", 0.8232, 0.3687, 0.7832], ["Sc", 0.3063, 0.6225, 0.8217], ["O", 0.4553, 0.782, 0.7932], ["O", 0.031, 0.0422, 0.6338], ["N", 0.1996, 0.3464, 0.6328], ["O", 0.2855, 0.7032, 0.9106], ["Si", 0.5, 0.2257, 0.8323], ["N", 0.9209, 0.1431, 0.7475], ["Sc", 0.8079, 0.99, 0.9388], ["O", 0.1895, 0.8171, 0.6337], ["Si", 0.1901, 0.1877, 0.6459], ["Si", 0.3653, 0.3615, 0.6967], ["O", 0.3148, 0.1624, 0.6298], ["N", 0.5622, 0.0427, 0.7724], ["O", 0.1231, 0.8587, 0.8098], ["Si", 0.3013, 0.8651, 0.7128], ["O", 0.6952, 0.6907, 0.6851], ["O", 0.2432, 0.4196, 0.9125], ["O", 0.9401, 0.2777, 0.6923], ["Sc", 0.8627, 0.9228, 0.7485], ["O", 0.194, 0.8655, 0.9643], ["Si", 0.335, 0.5101, 0.6481], ["N", 0.8725, 0.7988, 0.8481], ["O", 0.5074, 0.6971, 0.8906], ["N", 0.3313, 0.0007, 0.9135], ["N", 0.8678, 0.6226, 0.7989], ["N", 0.3846, 0.864, 0.6812], ["O", 0.6695, 0.3292, 0.9668], ["O", 0.8641, 0.8831, 0.7948], ["O", 0.0724, 0.9414, 0.7496], ["O", 0.6972, 0.8383, 0.6303], ["Sc", 0.8992, 0.0077, 0.8303], ["O", 0.6748, 0.3576, 0.6323], ["Sc", 0.3227, 0.3248, 0.9391], ["Si", 0.5162, 0.4897, 0.8138], ["O", 0.7926, 0.1657, 0.9619], ["Sc", 0.5799, 0.966, 0.8213], ["Sc", 0.645, 0.4038, 0.8912], ["O", 0.3254, 0.664, 0.9657], ["Sc", 0.5233, 0.0714, 0.8875], ["N", 0.3316, 0.2986, 0.733], ["Sc", 0.4506, 0.1465, 0.7633], ["Sc", 0.9988, 0.6634, 0.6634], ["Si", 0.3478, 0.6817, 0.8799], ["Sc", 0.6561, 0.513, 0.656], ["O", 0.8592, 0.709, 0.7361], ["N", 0.118, 0.7834, 0.7051], ["N", 0.3641, 0.5165, 0.6841], ["Si", 0.3393, 0.0252, 0.9495], ["O", 0.8173, 0.6656, 0.9629], ["O", 0.0454, 0.8717, 0.8988], ["Si", 0.6593, 0.1962, 0.9475], ["N", 0.3667, 0.1285, 0.8078], ["O", 0.9938, 0.5097, 0.6349], ["O", 0.3969, 0.7994, 0.853], ["Si", 0.5617, 1.0, 0.6697], ["Sc", 0.791, 0.1796, 0.7734], ["Sc", 0.1806, 0.0855, 0.7173], ["O", 0.4062, 0.4768, 0.8386], ["O", 0.6357, 0.1616, 0.6807], ["Sc", 0.8117, 0.8907, 0.6665], ["O", 0.577, 0.1318, 0.8434], ["N", 0.3301, 0.6586, 0.6333], ["Si", 0.8169, 0.7356, 0.814], ["N", 0.6097, 0.3955, 0.8175], ["O", 0.4113, 0.4551, 0.7852], ["O", 0.2482, 0.9905, 0.8586], ["O", 0.7896, 0.0903, 0.8108], ["O", 0.5413, 0.5771, 0.7341], ["Sc", 0.4672, 0.8319, 0.9386], ["Si", 0.0339, 0.7803, 0.7374], ["Sc", 0.8194, 0.3114, 0.6629], ["O", 0.2163, 0.1695, 0.898], ["O", 0.3787, 0.799, 0.7357], ["N", 0.6547, 0.245, 0.9131], ["Sc", 0.1707, 0.5166, 0.9388]]}, "structure_after_r2scan": {"lattice_angstrom": [[9.228, 5.328, 0.0], [-9.228, 5.328, 0.0], [0.0, 0.0, 45.958]], "sites_fractional": [["Si", 0.0007, 0.4991, 0.5984], ["Si", 0.173, 0.8316, 0.5966], ["Si", 0.0053, 0.007, 0.5969], ["Si", 0.171, 0.335, 0.5957], ["Si", 0.3358, 0.6632, 0.595], ["Si", 0.3342, 0.1647, 0.5949], ["Si", 0.5001, 0.5011, 0.5945], ["Si", 0.6731, 0.8335, 0.5961], ["Si", 0.5071, 0.9972, 0.5972], ["Si", 0.6692, 0.3345, 0.5969], ["Si", 0.8387, 0.6684, 0.5977], ["Si", 0.8347, 0.1675, 0.5976], ["C", 0.1676, 0.6647, 0.5829], ["C", 0.3379, 0.9983, 0.5833], ["C", 0.1688, 0.1677, 0.5815], ["C", 0.3351, 0.4999, 0.5811], ["C", 0.5037, 0.831, 0.5822], ["C", 0.5016, 0.3335, 0.5829], ["C", 0.6712, 0.6651, 0.5827], ["C", 0.838, 0.0029, 0.5829], ["C", 0.6683, 0.1671, 0.5833], ["C", 0.8369, 0.5017, 0.5833], ["C", 0.0056, 0.8366, 0.585], ["C", 0.0026, 0.3347, 0.5838], ["Si", 0.1663, 0.6659, 0.5417], ["Si", 0.3342, 0.9992, 0.5418], ["Si", 0.1662, 0.1667, 0.5411], ["Si", 0.3334, 0.5001, 0.5408], ["Si", 0.5008, 0.8329, 0.5416], ["Si", 0.5005, 0.3334, 0.5416], ["Si", 0.6677, 0.666, 0.5416], ["Si", 0.8345, 0.0011, 0.5419], ["Si", 0.6666, 0.1664, 0.5421], ["Si", 0.8341, 0.5003, 0.5421], ["Si", 0.001, 0.8339, 0.5422], ["Si", 0.0001, 0.3337, 0.5422], ["C", 0.1667, 0.5, 0.5279], ["C", 0.3333, 0.8333, 0.5279], ["C", 0.1667, 1.0, 0.5279], ["C", 0.3333, 0.3333, 0.5279], ["C", 0.5, 0.6667, 0.5279], ["C", 0.5, 0.1667, 0.5279], ["C", 0.6667, 0.5, 0.5279], ["C", 0.8333, 0.8333, 0.5279], ["C", 0.6667, 1.0, 0.5279], ["C", 0.8333, 0.3333, 0.5279], ["C", 0.0, 0.6667, 0.5279], ["C", 0.0, 0.1667, 0.5279], ["Si", 0.1667, 0.5, 0.4867], ["Si", 0.3333, 0.8333, 0.4867], ["Si", 0.1667, 1.0, 0.4867], ["Si", 0.3333, 0.3333, 0.4867], ["Si", 0.5, 0.6667, 0.4867], ["Si", 0.5, 0.1667, 0.4867], ["Si", 0.6667, 0.5, 0.4867], ["Si", 0.8333, 0.8333, 0.4867], ["Si", 0.6667, 1.0, 0.4867], ["Si", 0.8333, 0.3333, 0.4867], ["Si", 0.0, 0.6667, 0.4867], ["Si", 0.0, 0.1667, 0.4867], ["C", 0.1667, 0.6667, 0.473], ["C", 0.3333, 0.0, 0.473], ["C", 0.1667, 0.1667, 0.473], ["C", 0.3333, 0.5, 0.473], ["C", 0.5, 0.8333, 0.473], ["C", 0.5, 0.3333, 0.473], ["C", 0.6667, 0.6667, 0.473], ["C", 0.8333, 0.0, 0.473], ["C", 0.6667, 0.1667, 0.473], ["C", 0.8333, 0.5, 0.473], ["C", 0.0, 0.8333, 0.473], ["C", 0.0, 0.3333, 0.473], ["Si", 0.1667, 0.6667, 0.4319], ["Si", 0.3333, 0.0, 0.4319], ["Si", 0.1667, 0.1667, 0.4319], ["Si", 0.3333, 0.5, 0.4319], ["Si", 0.5, 0.8333, 0.4319], ["Si", 0.5, 0.3333, 0.4319], ["Si", 0.6667, 0.6667, 0.4319], ["Si", 0.8333, 0.0, 0.4319], ["Si", 0.6667, 0.1667, 0.4319], ["Si", 0.8333, 0.5, 0.4319], ["Si", 0.0, 0.8333, 0.4319], ["Si", 0.0, 0.3333, 0.4319], ["C", 1.0, 0.5, 0.4184], ["C", 0.1667, 0.8333, 0.4184], ["C", 0.0, 0.0, 0.4184], ["C", 0.1667, 0.3333, 0.4184], ["C", 0.3333, 0.6667, 0.4184], ["C", 0.3333, 0.1667, 0.4184], ["C", 0.5, 0.5, 0.4184], ["C", 0.6667, 0.8333, 0.4184], ["C", 0.5, 1.0, 0.4184], ["C", 0.6667, 0.3333, 0.4184], ["C", 0.8333, 0.6667, 0.4184], ["C", 0.8333, 0.1667, 0.4184], ["Si", 1.0, 0.5, 0.3771], ["Si", 0.1667, 0.8333, 0.3771], ["Si", 0.0, 0.0, 0.3771], ["Si", 0.1667, 0.3333, 0.3771], ["Si", 0.3333, 0.6667, 0.3771], ["Si", 0.3333, 0.1667, 0.3771], ["Si", 0.5, 0.5, 0.3771], ["Si", 0.6667, 0.8333, 0.3771], ["Si", 0.5, 1.0, 0.3771], ["Si", 0.6667, 0.3333, 0.3771], ["Si", 0.8333, 0.6667, 0.3771], ["Si", 0.8333, 0.1667, 0.3771], ["C", 0.1667, 0.6667, 0.3634], ["C", 0.3333, 0.0, 0.3634], ["C", 0.1667, 0.1667, 0.3634], ["C", 0.3333, 0.5, 0.3634], ["C", 0.5, 0.8333, 0.3634], ["C", 0.5, 0.3333, 0.3634], ["C", 0.6667, 0.6667, 0.3634], ["C", 0.8333, 0.0, 0.3634], ["C", 0.6667, 0.1667, 0.3634], ["C", 0.8333, 0.5, 0.3634], ["C", 0.0, 0.8333, 0.3634], ["C", 0.0, 0.3333, 0.3634], ["H", 0.1667, 0.6667, 0.3401], ["H", 0.3333, 0.0, 0.3401], ["H", 0.1667, 0.1667, 0.3401], ["H", 0.3333, 0.5, 0.3401], ["H", 0.5, 0.8333, 0.3401], ["H", 0.5, 0.3333, 0.3401], ["H", 0.6667, 0.6667, 0.3401], ["H", 0.8333, 0.0, 0.3401], ["H", 0.6667, 0.1667, 0.3401], ["H", 0.8333, 0.5, 0.3401], ["H", 0.0, 0.8333, 0.3401], ["H", 0.0, 0.3333, 0.3401], ["Si", 0.9978, 0.5008, 0.9982], ["Si", 0.1691, 0.8361, 0.0015], ["Si", 0.9952, 0.0004, 0.9971], ["Si", 0.1639, 0.3338, 0.0006], ["Si", 0.329, 0.6644, 0.001], ["Si", 0.3295, 0.1668, 0.0004], ["Si", 0.4953, 0.4984, 0.0004], ["Si", 0.6576, 0.8268, 0.9972], ["Si", 0.4985, 0.0034, 0.0011], ["Si", 0.6637, 0.3342, 0.0019], ["Si", 0.8255, 0.6632, 0.9995], ["Si", 0.8256, 0.1668, 0.9996], ["C", 0.1634, 0.6666, 0.0136], ["C", 0.3323, 0.0013, 0.0148], ["C", 0.1617, 0.1655, 0.0133], ["C", 0.3306, 0.4998, 0.0145], ["C", 0.4966, 0.8338, 0.013], ["C", 0.4969, 0.3335, 0.0142], ["C", 0.6625, 0.6658, 0.0133], ["C", 0.8269, 0.9986, 0.0115], ["C", 0.664, 0.1672, 0.0148], ["C", 0.832, 0.5012, 0.0132], ["C", 0.9972, 0.8323, 0.012], ["C", 0.9947, 0.3322, 0.0126], ["Si", 0.1658, 0.6664, 0.0548], ["Si", 0.3334, 0.0002, 0.0554], ["Si", 0.1653, 0.1661, 0.0544], ["Si", 0.3332, 0.4999, 0.0551], ["Si", 0.4998, 0.8335, 0.0545], ["Si", 0.4992, 0.3335, 0.055], ["Si", 0.6659, 0.6667, 0.0545], ["Si", 0.8322, 0.9998, 0.0537], ["Si", 0.6663, 0.1663, 0.0554], ["Si", 0.8336, 0.5007, 0.0546], ["Si", 0.9994, 0.8331, 0.0541], ["Si", 0.9986, 0.3327, 0.0543], ["C", 0.1667, 0.5, 0.0684], ["C", 0.3333, 0.8333, 0.0684], ["C", 0.1667, 1.0, 0.0684], ["C", 0.3333, 0.3333, 0.0684], ["C", 0.5, 0.6667, 0.0684], ["C", 0.5, 0.1667, 0.0684], ["C", 0.6667, 0.5, 0.0684], ["C", 0.8333, 0.8333, 0.0684], ["C", 0.6667, 1.0, 0.0684], ["C", 0.8333, 0.3333, 0.0684], ["C", 0.0, 0.6667, 0.0684], ["C", 0.0, 0.1667, 0.0684], ["Si", 0.1667, 0.5, 0.1096], ["Si", 0.3333, 0.8333, 0.1096], ["Si", 0.1667, 1.0, 0.1096], ["Si", 0.3333, 0.3333, 0.1096], ["Si", 0.5, 0.6667, 0.1096], ["Si", 0.5, 0.1667, 0.1096], ["Si", 0.6667, 0.5, 0.1096], ["Si", 0.8333, 0.8333, 0.1096], ["Si", 0.6667, 1.0, 0.1096], ["Si", 0.8333, 0.3333, 0.1096], ["Si", 0.0, 0.6667, 0.1096], ["Si", 0.0, 0.1667, 0.1096], ["C", 0.1667, 0.6667, 0.1233], ["C", 0.3333, 0.0, 0.1233], ["C", 0.1667, 0.1667, 0.1233], ["C", 0.3333, 0.5, 0.1233], ["C", 0.5, 0.8333, 0.1233], ["C", 0.5, 0.3333, 0.1233], ["C", 0.6667, 0.6667, 0.1233], ["C", 0.8333, 0.0, 0.1233], ["C", 0.6667, 0.1667, 0.1233], ["C", 0.8333, 0.5, 0.1233], ["C", 0.0, 0.8333, 0.1233], ["C", 0.0, 0.3333, 0.1233], ["Si", 0.1667, 0.6667, 0.1644], ["Si", 0.3333, 0.0, 0.1644], ["Si", 0.1667, 0.1667, 0.1644], ["Si", 0.3333, 0.5, 0.1644], ["Si", 0.5, 0.8333, 0.1644], ["Si", 0.5, 0.3333, 0.1644], ["Si", 0.6667, 0.6667, 0.1644], ["Si", 0.8333, 0.0, 0.1644], ["Si", 0.6667, 0.1667, 0.1644], ["Si", 0.8333, 0.5, 0.1644], ["Si", 0.0, 0.8333, 0.1644], ["Si", 0.0, 0.3333, 0.1644], ["C", 1.0, 0.5, 0.1779], ["C", 0.1667, 0.8333, 0.1779], ["C", 0.0, 0.0, 0.1779], ["C", 0.1667, 0.3333, 0.1779], ["C", 0.3333, 0.6667, 0.1779], ["C", 0.3333, 0.1667, 0.1779], ["C", 0.5, 0.5, 0.1779], ["C", 0.6667, 0.8333, 0.1779], ["C", 0.5, 1.0, 0.1779], ["C", 0.6667, 0.3333, 0.1779], ["C", 0.8333, 0.6667, 0.1779], ["C", 0.8333, 0.1667, 0.1779], ["Si", 1.0, 0.5, 0.2191], ["Si", 0.1667, 0.8333, 0.2191], ["Si", 0.0, 0.0, 0.2191], ["Si", 0.1667, 0.3333, 0.2191], ["Si", 0.3333, 0.6667, 0.2191], ["Si", 0.3333, 0.1667, 0.2191], ["Si", 0.5, 0.5, 0.2191], ["Si", 0.6667, 0.8333, 0.2191], ["Si", 0.5, 1.0, 0.2191], ["Si", 0.6667, 0.3333, 0.2191], ["Si", 0.8333, 0.6667, 0.2191], ["Si", 0.8333, 0.1667, 0.2191], ["C", 0.1667, 0.6667, 0.2329], ["C", 0.3333, 0.0, 0.2329], ["C", 0.1667, 0.1667, 0.2329], ["C", 0.3333, 0.5, 0.2329], ["C", 0.5, 0.8333, 0.2329], ["C", 0.5, 0.3333, 0.2329], ["C", 0.6667, 0.6667, 0.2329], ["C", 0.8333, 0.0, 0.2329], ["C", 0.6667, 0.1667, 0.2329], ["C", 0.8333, 0.5, 0.2329], ["C", 0.0, 0.8333, 0.2329], ["C", 0.0, 0.3333, 0.2329], ["H", 0.1667, 0.6667, 0.2561], ["H", 0.3333, 0.0, 0.2561], ["H", 0.1667, 0.1667, 0.2561], ["H", 0.3333, 0.5, 0.2561], ["H", 0.5, 0.8333, 0.2561], ["H", 0.5, 0.3333, 0.2561], ["H", 0.6667, 0.6667, 0.2561], ["H", 0.8333, 0.0, 0.2561], ["H", 0.6667, 0.1667, 0.2561], ["H", 0.8333, 0.5, 0.2561], ["H", 0.0, 0.8333, 0.2561], ["H", 0.0, 0.3333, 0.2561], ["Sc", 0.3152, 0.3558, 0.8771], ["Si", 0.936, 0.132, 0.7113], ["O", 0.6383, 0.6327, 0.8127], ["N", 0.6092, 0.3781, 0.7586], ["O", 0.487, 0.5085, 0.631], ["N", 0.9807, 0.9864, 0.96], ["O", 0.4904, 0.4916, 0.9645], ["N", 0.4924, 0.9618, 0.634], ["O", 0.1752, 0.3472, 0.9652], ["O", 0.0863, 0.6854, 0.7616], ["N", 0.3275, 0.1567, 0.9635], ["Sc", 0.9955, 0.8241, 0.9439], ["O", 0.1278, 0.5875, 0.8105], ["Si", 0.4633, 0.4102, 0.7534], ["N", 0.2288, 0.1951, 0.6807], ["N", 0.7909, 0.8356, 0.9051], ["Si", 0.875, 0.7635, 0.884], ["O", 0.8281, 0.1717, 0.6325], ["O", 0.6481, 0.9064, 0.6821], ["O", 0.2455, 0.514, 0.8631], ["O", 0.4751, 0.2458, 0.8659], ["N", 0.6389, 0.8118, 0.9595], ["Sc", 0.5305, 0.7008, 0.7052], ["O", 0.822, 0.4966, 0.6822], ["O", 0.011, 0.5062, 0.963], ["Si", 0.0529, 0.6726, 0.7964], ["O", 0.112, 0.0742, 0.8305], ["Sc", 0.6426, 0.6266, 0.934], ["Si", 0.5067, 0.849, 0.7609], ["N", 0.6207, 0.9585, 0.9083], ["Si", 0.7325, 0.4267, 0.7882], ["Si", 0.3382, 0.8094, 0.6458], ["Si", 0.2118, 0.0008, 0.8912], ["O", 0.8495, 0.6736, 0.6344], ["O", 0.5298, 0.3788, 0.6889], ["Si", 0.207, 0.9956, 0.8251], ["O", 0.6351, 0.8319, 0.7453], ["O", 0.6982, 0.9084, 0.854], ["Sc", 0.7011, 0.5156, 0.7173], ["Si", 0.6572, 0.8515, 0.8869], ["N", 0.9465, 0.9859, 0.7012], ["N", 0.4992, 0.0242, 0.962], ["O", 0.4991, 0.4302, 0.9098], ["O", 0.8012, 0.6036, 0.9005], ["O", 0.3445, 0.0065, 0.7274], ["O", 0.8199, 0.3443, 0.7833], ["Sc", 0.3059, 0.5983, 0.8205], ["O", 0.4531, 0.7594, 0.7924], ["O", 0.0285, 0.0356, 0.6336], ["N", 0.1994, 0.3395, 0.633], ["O", 0.2858, 0.6891, 0.9094], ["Si", 0.5019, 0.2034, 0.8322], ["N", 0.9219, 0.12, 0.7472], ["Sc", 0.8061, 0.9849, 0.9386], ["O", 0.1882, 0.8113, 0.6338], ["Si", 0.187, 0.1797, 0.6459], ["Si", 0.3628, 0.3468, 0.6967], ["O", 0.3128, 0.1567, 0.63], ["N", 0.5611, 0.0216, 0.7719], ["O", 0.1246, 0.836, 0.81], ["Si", 0.3005, 0.8479, 0.7128], ["O", 0.6937, 0.6752, 0.6852], ["O", 0.2366, 0.4043, 0.9125], ["O", 0.9353, 0.2543, 0.6921], ["Sc", 0.8619, 0.8991, 0.7487], ["O", 0.1923, 0.8612, 0.9644], ["Si", 0.3346, 0.5021, 0.6481], ["N", 0.8725, 0.7788, 0.8486], ["O", 0.51, 0.6847, 0.8909], ["N", 0.3321, 0.989, 0.9139], ["N", 0.8667, 0.599, 0.7998], ["N", 0.3839, 0.854, 0.681], ["O", 0.6683, 0.3242, 0.9666], ["O", 0.8616, 0.8571, 0.7949], ["O", 0.0728, 0.9219, 0.7496], ["O", 0.6936, 0.8321, 0.6302], ["Sc", 0.8999, 0.987, 0.8295], ["O", 0.6733, 0.3483, 0.6322], ["Sc", 0.3226, 0.319, 0.9394], ["Si", 0.5151, 0.4649, 0.814], ["O", 0.7915, 0.16, 0.9621], ["Sc", 0.5794, 0.9422, 0.8208], ["Sc", 0.6442, 0.3926, 0.8911], ["O", 0.3234, 0.6604, 0.9653], ["Sc", 0.5234, 0.0648, 0.8867], ["N", 0.331, 0.2811, 0.7328], ["Sc", 0.4494, 0.1259, 0.7636], ["Sc", 0.9961, 0.652, 0.6627], ["Si", 0.35, 0.6654, 0.8791], ["Sc", 0.6516, 0.4992, 0.6559], ["O", 0.8588, 0.6896, 0.7359], ["N", 0.1177, 0.7656, 0.7053], ["N", 0.365, 0.504, 0.6841], ["Si", 0.3386, 0.0191, 0.9495], ["O", 0.8157, 0.6615, 0.9631], ["O", 0.0454, 0.8578, 0.8992], ["Si", 0.6586, 0.1907, 0.9477], ["N", 0.3671, 0.1065, 0.8081], ["O", 0.9923, 0.5025, 0.6346], ["O", 0.3989, 0.7775, 0.8514], ["Si", 0.5616, 0.9878, 0.6697], ["Sc", 0.7906, 0.1573, 0.7727], ["Sc", 0.1786, 0.0676, 0.717], ["O", 0.4027, 0.4448, 0.8389], ["O", 0.6354, 0.1493, 0.6809], ["Sc", 0.8091, 0.8748, 0.6658], ["O", 0.579, 0.1089, 0.8426], ["N", 0.3278, 0.6504, 0.6335], ["Si", 0.815, 0.7117, 0.8148], ["N", 0.6101, 0.373, 0.8178], ["O", 0.4118, 0.4351, 0.7853], ["O", 0.2496, 0.969, 0.8589], ["O", 0.7889, 0.0656, 0.8096], ["O", 0.5402, 0.5577, 0.734], ["Sc", 0.4641, 0.8256, 0.9378], ["Si", 0.0336, 0.7608, 0.7374], ["Sc", 0.8182, 0.2987, 0.6629], ["O", 0.2143, 0.1527, 0.897], ["O", 0.3781, 0.7798, 0.7352], ["N", 0.6582, 0.2362, 0.913], ["Sc", 0.1692, 0.5082, 0.9387]]}, "definitions": "The barrier for holes is the channel's valence edge less the insulator's, and that for electrons is the insulator's conduction edge less the channel's. By our own rule, the glass's valence edge passes over one filled level for every 20 anions, which in oxides usually puts it 0.2 to 0.7 eV under the highest, and with nitrogen can put it further. Its conduction edge passes over up to as many empty levels that are spread over fewer than ten atoms.", "run_times": ["r²SCAN and HSE06 on the channel's crystal (8 atoms): 8 s on 16 vCPUs (Intel Xeon).", "melt, quench and vibrations of the glass with PET-MAD, 6 runs (116 atoms): 2,148 to 4,333 s each on 4 vCPUs (AMD EPYC).", "r²SCAN relaxation of the glass in the DFT code, 6 runs (116 atoms): 137 to 401 s each on 16 vCPUs (AMD EPYC, Intel Xeon).", "levels of the glass in the DFT code, once with HSE06 and twice with dielectric-dependent PBE0, 6 runs (116 atoms): 233 to 393 s each on 16 vCPUs (AMD EPYC, Intel Xeon).", "melt and quench of the insulator on the channel with PET-MAD, 10 runs (289 atoms): 1,191 to 6,418 s each on 16 vCPUs (AMD EPYC, Intel Xeon).", "r²SCAN relaxation of the stack in the DFT code, 10 runs (385 atoms): 207 to 431 s each on 16 vCPUs (Intel Xeon)."]}